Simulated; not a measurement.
{"formula": "Cu2GeO4", "space_group": "I4_1/amd", "property": "core-level shift in X-ray photoemission", "of": {"line": "Cu 2p", "reference": "copper, in space group 225"}, "method": {"name": "r²SCAN without spin–orbit coupling, with a core electron lifted to the lowest empty level on one atom in a supercell of 112 atoms, and the valence electrons relaxed (ΔSCF). Our own script subtracts the reference crystal's result", "program": "VASP 6.6.1, with our DFT code and pydefect 0.10.1 for a charged supercell's images", "known_error": "Our only tests on magnets were ten lines of Fe, Co, Ni, NiO, Co₃Sn₂S₂, CuBi₂O₄ and VN (to which r²SCAN gives moments), of which divalent Cu's lay 1.9 eV below the measured one with the electron lifted as here, and the others from 0.7 below to 0.4 above, while in ionic oxides without moments most lines were about 1 eV too high."}, "notes": ["Counted from the valence band's top, as the known error's measurements of such crystals are too, a shift tells as much of that top as of the atom's charge. Counted from the Fermi level, as most spectra are, the line would lie higher by up to that top's real distance from the conduction band. The top is r²SCAN's, whose error differs between kinds of state, so a small shift between two crystals with unlike tops may be the functional's.", "A positive shift is a higher binding energy than the reference's. The initial-state part is from the level's depth in the ground state, and the screening part is positive where the hole is screened less well than in the reference. Satellites, vibrations and surfaces are left out.", "The reference was calculated at its measured structure.", "The remaining notes are on the crystal's structure and ground state.", "r²SCAN can choose the wrong magnetic order, or give one to a crystal that really has none."], "caution": "Some of these results are doubtful; see the notes after them.", "values": {"binding_energy_from_the_valence_band_top_eV": 930.95, "binding_energy_shift_eV": -1.75, "initial_state_part_eV": -0.69, "screening_part_eV": -1.06, "counted_from": "the valence band's top", "reference_counted_from": "the Fermi level"}, "structure": {"origin_choice": 2, "cell": {"a": 5.557, "c": 9.805}, "sites": [["Cu", "8c", 0, 0, 0], ["Ge", "4b", 0, 0.25, 0.375], ["O", "16h", 0, 0.0094, 0.73]], "relaxed_in": "r²SCAN", "starting_structure": "a calculated one from the Materials Project"}, "ground_state": {"method": "r²SCAN", "program": "our DFT code", "energy_above_hull_meV_per_atom": 42, "magnetic_order": "antiferromagnetic"}, "notes_on_the_results": {"notes": ["Divalent Cu's line probably comes out about 2 eV too low, so even the shift's sign may be wrong.", "The spins were started in the crystal's antiferromagnetic order. The reference, copper, is calculated with no moments allowed, so any shift includes what the moments themselves do. The calculated moment on Cu, if it is real, would split the line into a multiplet. That is left out, since the level is averaged over both spins, so a spectrum's tallest peak may lie elsewhere. The hole changes its atom's valence moment from 0.7 to 0.0 μB. A real line then has satellites, and this is the energy of its best screened part.", "In r²SCAN, whose gaps are usually too narrow, the hole pulls an empty level down to the valence band, and electrons fall into it. That makes the energy less sure than usual. With the core electron taken out, the supercell's charge then spreads through that band, and a point charge's correction for its periodic images doesn't apply. So the energy is a neutral supercell's, in which the core electron stays, and which has no such correction. That stands for photoemission with the lowered level filled, since taking an electron from the valence band's top, far from the hole, costs nothing on this scale. If a real hole pulls such a level down too, its line has satellites, and this is the energy of its best screened part.", "The level's depth is from the crystal's own cell, and the screening part from two runs of the supercell with the same settings, with the hole and without. There the hole's atom is a species of its own, and the others may have softer PAW files. The neutral supercell was run beside a charged one, and is taken since its energy is lower than that one's with the correction. Its valence band's top is placed by a further run of the crystal's own cell, with the other atoms' PAW files.", "The remaining notes are on the crystal's structure and ground state.", "Without a U, the gap in r²SCAN of a compound with moments on an open d shell can be several times too narrow."]}, "run_times": {"this_property": ["Our DFT code, PBEsol+U DFPT permittivity and Born charges with their ground state (28 atoms, 60 k-points, 160-point k-mesh for the field's response in a reduced basis, spin-polarised): 8.9 min on 16 vCPUs (AMD EPYC).", "pydefect, image-charge correction: 2 s on 4 vCPUs (Intel Xeon).", "Its runs, timed or not, include those on its reference."]}}